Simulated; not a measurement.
{"formula": "Sc9Ni5Ge8", "space_group": "Immm", "property": "optical response and colour of a metal", "method": {"name": "r²SCAN", "program": "dft", "known_error": "In our tests on 21 metals, its reflectance near 633 nm missed the measured one by 4 percentage points in the median, but by 19 to 28 in copper, TiN and AuAl₂, and in an earlier test by 38 in VN."}, "notes": ["The spectrum is that of independent particles, without local fields or spin–orbit coupling. The free electrons' damping isn't calculated, but taken as 0.1 eV. The transitions between bands are smeared by 0.1 eV, and their lifetimes, which would smooth peaks and dips, are left out.", "A reflectance is a flat surface's at normal incidence, and the colour is that of its mirror reflection in daylight. They and ε are means over polarisations. The film is free-standing and has that mean ε, and the sunlight is AM1.5G. The sphere is far smaller than the wavelength, and a value for a range is a mean over photon energy.", "The lowest plasmon is taken as the first energy at which ε₁ rises through zero with an ε₂ under 2, or under 5 if that zero is sharp. The strongest peak of energy loss can lie far higher. Over 8 eV ε₁ often grazes zero, so the plasmon can be many eV wide, and another zero could have counted. Its energy hasn't been tested against measurement."], "structure": {"cell": {"a": 3.926, "b": 8.983, "c": 21.049}, "sites": [["Sc", "2a", 0, 0, 0], ["Sc", "4j", 0.5, 0, 0.2253], ["Sc", "4j", 0.5, 0, 0.3884], ["Sc", "8l", 0, 0.2995, 0.4145], ["Ni", "2c", 0.5, 0.5, 0], ["Ni", "8l", 0, 0.2261, 0.1946], ["Ge", "4g", 0, 0.3223, 0], ["Ge", "4i", 0, 0, 0.1323], ["Ge", "8l", 0, 0.1402, 0.305]], "relaxed_in": "r²SCAN", "starting_structure": "a calculated one from the Materials Project"}, "values": {"unscreened_plasma_energy_of_free_electrons_eV": 2.34, "least_unscreened_plasma_energy_over_polarisations_eV": 1.43, "polarisation_of_plasmon_and_onset": "along a", "lowest_plasmon_eV": 16.62, "interband_onset_eV": null, "reflectance_percent": {"450 nm": 39, "550 nm": 46, "633 nm": 50, "650 nm": 50}, "permittivity_at_633_nm": {"ε1": 1.4, "ε2": 17}, "interband_ε2": {"0.5 eV": 40, "0.75 eV": 39, "1 eV": 32, "1.25 eV": 25, "1.5 eV": 22, "2 eV": 17, "3 eV": 12, "5 eV": 10}, "colour_CIELAB": {"L*": 74, "a*": 2, "b*": 7, "C*": 7}, "sunlight_absorbed_by_an_opaque_piece_percent": 49, "daylight_through_a_10_nm_film_percent": 31, "width_of_hyperbolic_range_eV": 0.0, "absorption_of_a_small_sphere_in_water_um2_per_um3": {"400 to 700 nm": 16, "700 to 1350 nm": 5.6}, "mean_interband_ε2_from_800_to_2500_nm": 31}, "ground_state": {"method": "r²SCAN", "program": "dft", "energy_above_hull_meV_per_atom": 61, "magnetic_order": "none"}, "notes_on_the_results": {"notes": ["The free electrons' plasma energy is 2.34 eV (3.3 along a, 1.9 along b and 1.4 along c). The plasmon is given for light polarised along a, where the crystal conducts best. That polarisation's ε₁ first rises through zero at 0.78 eV, but with an ε₂ of 30 that is too damped to count as a plasmon. The lowest zero that is sharp, or has little loss, is the plasmon at 16.62 eV.", "For light polarised along a, the ε₂ of the transitions between bands is already over 1 at 0.3 eV, the lowest energy that is looked at, so no onset is given. A clear window, in which it stays under 1 just above the plasmon, is looked for only where the plasmon lies under 5 eV.", "At 633 nm, by axis, ε is 2.2 + 18i along a, −0.69 + 19i along b and 2.6 + 15i along c. Depending on the polarisation, it reflects 50% along a, 54% along b and 47% along c, a contrast of 7 points.", "The absorption of a small sphere of it in water has no strong, clear peak between 0.5 and 5 eV, but rises to 48 μm² per μm³ by 5 eV. The sphere's plasmon needs ε₁ near −3.5 and a small ε₂.", "From 0.3 eV, the lowest energy that is looked at, to 0.77 eV, ε₁ is negative for one polarisation and positive for another, and that is the widest of several such stretches. But to count as hyperbolic it has to be larger in size than ε₂ in both, and no such range is 0.05 eV wide. Within that stretch it comes nearest at 0.40 eV, where ε is −35 + 59i along a, 25 + 43i along b and 4.7 + 62i along c."]}, "run_times": {"this_property": ["r²SCAN single point with independent-particle optics (22 atoms, 192 k-points, 180 empty bands): 70 min on 16 vCPUs (AMD EPYC)."]}}